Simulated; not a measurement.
{"formula": "Tl2HgSnTe4", "space_group": "I-42m", "property": "band gap", "method": {"name": "HSE06, without phonons or spin–orbit coupling, but for the values that name the coupling", "program": "dft"}, "notes": ["HSE06's band edges were sought on its k-mesh, at points where the ground state's bands lie at or near their edges, and where its own levels pointed to a narrower gap. So a place that symmetry doesn't fix is usually taken from those bands, and is only rough.", "The change that spin–orbit coupling makes to the gap is from HSE06 made self-consistent with it.", "In our tests on 16 gaps under 4 eV, HSE06 with the coupling was 0.2 eV narrower than measured on average, and it can be 1 eV narrower in an ionic crystal.", "Coordinates of k are in the reciprocal axes of the conventional cell."], "structure": {"cell": {"a": 8.491, "c": 7.223}, "sites": [["Tl", "4c", 0, 0.5, 0], ["Hg", "2a", 0, 0, 0], ["Sn", "2b", 0, 0, 0.5], ["Te", "8i", 0.1819, 0.1819, 0.2606]], "relaxed_in": "r²SCAN+rVV10", "starting_structure": "a measured one from the Crystallography Open Database"}, "values": {"band_gap_eV": 0.46, "gap_type": "indirect", "valence_top_at": "zone-boundary point k = (1, 0, 0)", "conduction_bottom_at": "near k = (0.5, 0.5, 0.27)", "least_direct_gap_eV": 0.81, "least_direct_gap_at": "near k = (0, 0, 0.85)", "band_gap_with_spin_orbit_eV": 0.38, "least_direct_gap_with_spin_orbit_eV": 0.66}, "ground_state": {"method": "r²SCAN+rVV10", "program": "dft", "energy_above_hull_meV_per_atom": 0, "band_gap_eV": 0.22, "band_gap_with_spin_orbit_eV": 0.16, "magnetic_order": "none"}, "notes_on_the_results": {"notes": ["The coupling changes the ground state's gap, and its direct gaps on average, by so little that the bands are taken not to be inverted by it."], "on_the_method": {"known_error": "In our tests on 27 semiconductors to which it gave under 1 eV, HSE06 missed the measured gap by 0.2 eV on average."}}, "run_times": {"this_property": ["HSE06 single point with band energies, 6 runs (8 atoms): from 35 s (45 k-points, bands at 6 k-points) to 75 s (4×4×4 k-mesh, bands at 6 k-points) on 16 vCPUs, summing to 5.5 min.", "HSE06+SOC single point with band energies, 3 runs (8 atoms, 45 k-points): from 5.7 min (bands at 3 k-points) to 7.9 min (bands at 14 k-points) on 32 vCPUs (Intel Xeon), summing to 20 min.", "Together these used 12 vCPU-hours."]}}